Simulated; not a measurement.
{"formula": "EuU4N5", "space_group": "R-3m", "property": "band gap", "method": {"name": "HSE06, without phonons or spin–orbit coupling", "program": "dft", "known_error": "In our tests HSE06 gave no result for about one crystal in 500."}, "notes": ["The remaining notes are on the crystal's structure and ground state.", "r²SCAN puts Eu's filled 4f levels too high, which narrows the gap of a compound of divalent Eu or closes it, and its volume can be 5% too small.", "A partly filled 5f shell has several states in r²SCAN, and a calculation can end in one that is up to 0.1 eV per atom above the lowest, with another gap and another ranking of the magnetic orders. In our tests, r²SCAN's volumes for metals with moments on uranium ran from 4% too small to 7% too large. In our tests against measurement, r²SCAN bound U₂N₃ too strongly, by 0.12 to 0.15 eV per atom, though it had UN's formation energy right.", "DFT can miss strong correlation in the 5f bands of uranium, so the real states at the Fermi level may be quite different.", "r²SCAN can give a metal moments that are too large, or that the real one lacks, and can choose the wrong order."], "caution": "The crystal's structure or ground state is in some doubt; see the notes after the results.", "structure": {"cell": {"a": 3.451, "c": 43.966}, "sites": [["Eu", "3a", 0, 0, 0], ["U", "6c", 0, 0, 0.1997], ["U", "6c", 0, 0, 0.4012], ["N", "3b", 0, 0, 0.5], ["N", "6c", 0, 0, 0.1003], ["N", "6c", 0, 0, 0.295]], "relaxed_in": "r²SCAN", "starting_structure": "a calculated one, made by putting other elements into a structure from the Materials Project or the Crystallography Open Database and relaxing it with the learned potential PET-OMat"}, "values": {"band_gap_eV": null}, "ground_state": {"method": "r²SCAN", "program": "dft", "energy_above_hull_meV_per_atom": 21, "band_gap_eV": 0.0, "band_gap_with_spin_orbit_eV": 0.0, "magnetic_order": "antiferromagnetic"}, "notes_on_the_results": {"notes": ["HSE06 gave no result. The electrons did not reach self-consistency.", "The remaining notes are on the crystal's structure and ground state.", "The ground state's moments on uranium are the spins alone, without the orbital moments that spin–orbit coupling brings. The real moments on uranium, and their order, may be quite different, and in many such metals they vanish."]}, "run_times": {"this_property": ["HSE06 single point with band energies, with its SCF unconverged, 2 runs (20 atoms, 64 k-points, bands at 8 k-points, spin-polarised): 68 s to 2.7 min each on 16 vCPUs (AMD EPYC).", "HSE06 single point with band energies, with its SCF unconverged, 6 runs (20 atoms, 64 k-points, bands at 8 k-points, spin-polarised): 2.2 to 11 min each on 32 vCPUs, summing to 26 min.", "PBEsol+U single point, 7 runs (20 atoms, 25 k-points, spin-polarised): 45 s to 15 min each on 4 vCPUs (AMD EPYC), summing to 44 min.", "PBEsol+U search for the lowest filling of the orbitals (20 atoms, 25 k-points, spin-polarised, light settings): 5.3 min on 4 vCPUs (AMD EPYC).", "PBEsol+U single point, with its SCF unconverged, 2 runs (20 atoms, 25 k-points, spin-polarised): 6.4 to 13 min each on 4 vCPUs (AMD EPYC).", "Together these used 19 vCPU-hours."]}}